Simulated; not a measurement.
{"formula": "Gd11Y5O24", "space_group": "C2", "property": "lattice thermal conductivity", "of": {"temperature_K": 300}, "method": {"name": "the phonons' Boltzmann equation with three-phonon, four-phonon and isotope scattering but none by spins, and wave-like tunnelling between branches, on forces from r²SCAN", "program": "The DFT code, phono3py 4.13 and FourPhonon 1.3, with our own scripts for the force constants", "known_error": "In our test of r²SCAN near 300 K on 44 crystals that are bonded in three dimensions, it lay typically 13% above single crystals' measured values and 50% above polycrystals', and one in ten was off by a factor of 2. None of those was a metal or a magnet, or held hydrogen."}, "notes": ["Gd and Y are ordered here on sites with like surroundings, over which a real sample may mix them at random. The conductivity is the ordered model's. Scattering by disorder is left out, so the disordered alloy's may be several times lower, above all where it mixes unlike masses.", "The conductivity is a mean over directions, for the perfect lattice as it is at 0 K, whether or not that survives to this temperature.", "The force constants were fitted to the forces in 142 randomly displaced supercells, with Born charges found by perturbation theory with PBEsol, on the crystal as relaxed in that.", "The forces are those of the ferrimagnetic state that was calculated, at 0 K. Heat that the spins carry is left out, and so is their scattering of phonons. That scattering would lower the lattice's part, above all where the spins are disordered. In our test at 300 K, MnF₂, MnO and MnTe, and NiO and Fe₂O₃ with a U, came out at 0.7 to 1.4 times their measured conductivities, but Cr₂O₃ at 3.4 times.", "The strongest bonds set the cubic forces' share, which says little of a loosely held atom.", "The carriers' medians are weighted by the heat that each mode carries, and that of the free path needn't be the product of the other two. These medians follow whichever modes still carry the heat, so more scattering can raise them.", "Branches are counted from the lowest at each wavevector.", "The phonons' mesh has 150 wavevectors, and a listed mode's share of the heat is that of all its equivalent wavevectors together. The modes nearest Γ also stand for the longer waves that the mesh misses, so their shares, and those of the lowest frequencies, depend on the mesh.", "Tunnelling between branches is in the conductivity, and is left out of the shares of the heat and of the medians.", "An element's sites are numbered in the order in which the structure lists them.", "The heat capacity and the diffusivity too are the vibrations' alone.", "Wavevectors q are in the reciprocal axes of the conventional cell.", "The remaining notes are on the crystal's structure and ground state.", "The gap in r²SCAN is typically 20 to 30% too narrow, by our tests.", "r²SCAN can choose the wrong magnetic order, or give one to a crystal that really has none."], "values": {"conductivity_W_per_m_K": 9.7, "conductivity_by_axis_W_per_m_K": {"a": 9.1, "b": 9.6, "c": 9.7}, "principal_conductivities_W_per_m_K": [9.1, 9.6, 10], "isotopically_pure_conductivity_W_per_m_K": 9.7, "conductivity_in_100_nm_grains_W_per_m_K": 4.5, "conductivity_by_axis_within_one_100_nm_grain_W_per_m_K": {"a": 4.2, "b": 4.5, "c": 4.5}, "frequency_below_which_heat_is_carried_in_100_nm_grains_cm-1": {"50%": 64, "90%": 128}, "percent_of_heat_by_the_lowest_three_branches_in_100_nm_grains": 60, "lattice_thermal_diffusivity_mm2_per_s": 4.4, "isochoric_heat_capacity_MJ_per_m3_K": 2.21, "heat_carriers": {"median_free_path_nm": 150, "median_speed_km_per_s": 2.8, "median_lifetime_ps": 39, "percent_of_heat_capacity_that_carries_half_the_heat": 0.48}, "frequency_below_which_heat_is_carried_cm-1": {"50%": 49, "90%": 97}, "percent_of_heat_by_frequency_cm-1": {"0 to 40": 34, "40 to 60": 33, "60 to 80": 17, "80 to 100": 7, "100 to 120": 4, "120 to 140": 2, "over 140": 3}, "percent_of_heat_by_branch": {"1": 29, "2": 24, "3": 26, "4": 4, "5": 2, "6": 1, "7 to 120": 13}, "modes_that_carry_the_most_heat": [{"branch": 3, "at": "q = (0, 1/5, 0)", "equivalent_wavevectors": 2, "frequency_cm-1": 34, "speed_km_per_s": 5.5, "lifetime_ps": 100, "percent_of_heat": 4.4}, {"branch": 3, "at": "q = (1/3, 0, −1/5)", "equivalent_wavevectors": 2, "frequency_cm-1": 42, "speed_km_per_s": 5.5, "lifetime_ps": 58, "percent_of_heat": 3.1}, {"branch": 3, "at": "q = (0, 0, 1/5)", "equivalent_wavevectors": 2, "frequency_cm-1": 50, "speed_km_per_s": 5.5, "lifetime_ps": 46, "percent_of_heat": 2.9}, {"branch": 3, "at": "q = (1/3, 1/5, −1/5)", "equivalent_wavevectors": 4, "frequency_cm-1": 55, "speed_km_per_s": 5.5, "lifetime_ps": 33, "percent_of_heat": 2.9}, {"branch": 1, "at": "q = (1/3, 0, −1/5)", "equivalent_wavevectors": 2, "frequency_cm-1": 21, "speed_km_per_s": 2.8, "lifetime_ps": 190, "percent_of_heat": 2.6}, {"branch": 3, "at": "q = (0, 1/5, 1/5)", "equivalent_wavevectors": 4, "frequency_cm-1": 62, "speed_km_per_s": 5.4, "lifetime_ps": 27, "percent_of_heat": 2.6}, {"branch": 3, "at": "q = (1/3, 0, 0)", "equivalent_wavevectors": 2, "frequency_cm-1": 57, "speed_km_per_s": 5.4, "lifetime_ps": 47, "percent_of_heat": 2.5}, {"branch": 1, "at": "q = (0, 0, 1/5)", "equivalent_wavevectors": 2, "frequency_cm-1": 24, "speed_km_per_s": 2.6, "lifetime_ps": 160, "percent_of_heat": 2.4}], "heat_capacity_weighted_anharmonic_linewidth_percent_of_frequency": 1.5, "cubic_forces_at_classical_thermal_displacements_percent_of_harmonic": 15, "four_phonon_percent_of_heat_carrying_phonons_scattering": 2, "tunnelling_percent_of_conductivity": 6}, "structure": {"cell": {"a": 15.182, "b": 10.738, "c": 10.741, "beta": 134.95}, "sites": [["Gd", "2a", 0, -0.0003, 0], ["Gd", "2a", 0, 0.5, 0], ["Gd", "2b", 0, 0.4355, 0.5], ["Gd", "4c", 0.2173, 0.9673, 0.4679], ["Gd", "4c", 0.2181, 0.4677, 0.9682], ["Gd", "4c", 0.2495, 0.217, 0.7171], ["Gd", "4c", 0.2498, 0.7182, 0.7816], ["Y", "2b", 0, 0.9346, 0.5], ["Y", "4c", 0.0005, 0.217, 0.7499], ["Y", "4c", -0.0002, 0.7181, 0.2502], ["O", "4c", 0.0962, 0.0871, 0.4871], ["O", "4c", 0.0976, 0.3463, 0.9868], ["O", "4c", 0.0978, 0.5892, 0.7084], ["O", "4c", 0.0978, 0.8463, 0.2086], ["O", "4c", 0.1279, 0.8588, 0.7786], ["O", "4c", 0.1288, 0.0783, 0.9769], ["O", "4c", 0.1287, 0.3563, 0.4761], ["O", "4c", 0.1288, 0.5782, 0.2814], ["O", "4c", 0.1375, 0.816, 0.5175], ["O", "4c", 0.1394, 0.6204, 0.0179], ["O", "4c", 0.1396, 0.1202, 0.2616], ["O", "4c", 0.1396, 0.3155, 0.7608]], "relaxed_in": "r²SCAN", "starting_structure": "a guess, made by putting other elements into another crystal's structure, and relaxing or resizing it with learned potentials"}, "ground_state": {"method": "r²SCAN", "program": "dft", "energy_above_hull_meV_per_atom": 0, "magnetic_order": "ferrimagnetic"}, "notes_on_the_results": {"notes": ["The direction of the lowest principal value lies 1° from a.", "The conductivity would be 2% higher without four-phonon scattering, and unchanged in the relaxation-time approximation.", "Our own correction for the longest sound waves, which phono3py's mesh samples poorly, gives 18% of the conductivity.", "The grains' walls are taken to scatter every phonon. The conductivity in grains includes 0.55 W/(m K) of tunnelling, which was calculated again with the walls' scattering added to the modes' widths. The values by axis within one grain include tunnelling.", "Tunnelling isn't calculated again for the mean values without four-phonon scattering and with one isotope of each element, but is held at 0.54 W/(m K).", "By the fitted force constants, the lowest optical mode at Γ is 95 cm⁻¹, with 93% of its kinetic energy on Gd (32% on Gd6 and 25% on Gd7); and the lowest mode of the waves that double the cell, at q = (0, 0, 1/2), is 56 cm⁻¹, moving the atoms mostly along a, with 75% of its kinetic energy on Gd (25% on Gd5 and 15% on Gd7), 13% on Y and 12% on O. A mode can be low because its atoms are heavy, so these shares needn't show which atom is held most loosely.", "A separate calculation of its harmonic spectrum, by frozen waves, found no imaginary mode at its own wavevectors."]}, "run_times": {"this_property": ["Drawing of randomly displaced supercells: 10 s on 4 vCPUs (Intel Xeon).", "r²SCAN single point, 146 runs (spin-polarised): from 37 s (120 atoms, 2 k-points) to 4.2 min (200 atoms, 4 k-points) on 16 vCPUs, summing to 4.4 h.", "PBEsol single point, 2 runs (40 atoms, spin-polarised): 24 s (24 k-points) and 44 s (4×4×4 k-mesh) on 16 vCPUs (AMD EPYC).", "PBEsol relaxation (40 atoms, 24 k-points, spin-polarised, 6 steps): 35 s on 16 vCPUs (AMD EPYC).", "PBEsol single point with band energies, 2 runs (40 atoms, 4×4×4 k-mesh, spin-polarised): 69 s (bands at 15 k-points) and 2.3 min (bands at 69 k-points) on 16 vCPUs (AMD EPYC).", "PBEsol DFPT permittivity and Born charges with their ground state (40 atoms, 24 k-points, further k-points of its own for the field's response, spin-polarised): 2.4 min on 16 vCPUs (AMD EPYC).", "phono3py and FourPhonon, phonon Boltzmann transport with three-phonon scattering and randomly sampled four-phonon processes, after a fit of force constants to given forces (40 atoms, 150 three-phonon q-points): 57 min on 16 vCPUs (Intel Xeon).", "Together these used 88 vCPU-hours."]}}